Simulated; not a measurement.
{"series": "Core levels of the products of the adsorption of the hydrides of Si, P, S and Cl on bare Si₀.₅Ge₀.₅(100), with buckled dimers (p(2×2))", "what_changes": "the element", "about": "These values are gathered from the members' own records, and the series may have further members that aren't given here. A pair of members is compared in the methods that have both. The methods disagree on it if two put it in opposite orders, each by more than any stated margin, and it's otherwise too close to tell if one is within that margin. Signs are counted likewise. A percentage is null where the mean size is within the margin. Agreement between methods doesn't show that they're right.", "quantities": [{"quantity": "shift of the named atom's line from the free molecule's, in eV", "methods_and_checks": ["Plane-wave PAW DFT in VASP 6.6.1, as the difference of total energies with and without a core hole, corrected on a surface for the hole's periodic images. Each functional takes the same structure, which r²SCAN+rVV10 in our DFT code relaxed, mostly from a learned potential's proposal. Each element's binding energies are tied to one measured line, so the functionals' agreement on their size shows little, and it's their changes between members that test them. The runs have a frozen core, and on our test molecules r²SCAN's 2p shifts of Al, Si, P and S were on average 6 to 7% larger than all-electron PySCF's, by up to 0.6 eV, and some metals' were off by as large a share or more. A small shift whose initial- and final-state parts nearly cancel can be off by a larger one. A member with unlike atoms of an element gives the sort that its note names. Unless the quantity names an element, that atom can be of another element from one member to the next, as the one that binds comes first. Outside metals each face has its own zero, its vacuum level, so a change of binding energy between faces includes that of their potentials, and spectra wouldn't show it as it stands. Members can differ in their site and coverage, and their own records have the known errors."], "members": [{"member": "H2S", "note": "2p3/2 of S in SH, bonded to H, and to Si of the surface; counted from free H2S's S bonded to 2 H; its sort is unchecked against measurements", "r²SCAN": -3.0, "HSE06": -3.05, "PBEsol": -3.05}, {"member": "HCl", "note": "2p3/2 of Cl, bonded to Si of the surface; counted from free HCl's Cl bonded to H", "r²SCAN": -3.5, "HSE06": -3.58, "PBEsol": -3.56}], "agreement": {"margin": 0.1, "all methods": {"on_each_member's_sign": {"agree": 2, "disagree": 0}, "on_each_pair's_order": {"agree": 1, "disagree": 0}}, "HSE06 against r²SCAN": {"on_each_member's_sign": {"agree": 2, "disagree": 0}, "on_each_pair's_order": {"agree": 1, "disagree": 0}, "mean_difference": -0.065, "mean_absolute_difference_as_percent_of_the_mean_size": 2.0, "mean_absolute_difference_in_changes_between_members_as_percent_of_their_mean_size": 6.0}, "PBEsol against r²SCAN": {"on_each_member's_sign": {"agree": 2, "disagree": 0}, "on_each_pair's_order": {"agree": 1, "disagree": 0}, "mean_difference": -0.055, "mean_absolute_difference_as_percent_of_the_mean_size": 1.7, "mean_absolute_difference_in_changes_between_members_as_percent_of_their_mean_size": 2.0}}}, {"quantity": "shift from the substrate's own line, of a surface atom that the species has changed, in eV", "methods_and_checks": ["Plane-wave PAW DFT in VASP 6.6.1, as the difference of total energies with and without a core hole, corrected on a surface for the hole's periodic images. Each functional takes the same structure, which r²SCAN+rVV10 in our DFT code relaxed, mostly from a learned potential's proposal. Each element's binding energies are tied to one measured line, so the functionals' agreement on their size shows little, and it's their changes between members that test them. The runs have a frozen core, and on our test molecules r²SCAN's 2p shifts of Al, Si, P and S were on average 6 to 7% larger than all-electron PySCF's, by up to 0.6 eV, and some metals' were off by as large a share or more. A small shift whose initial- and final-state parts nearly cancel can be off by a larger one. A member with unlike atoms of an element gives the sort that its note names. Unless the quantity names an element, that atom can be of another element from one member to the next, as the one that binds comes first. Outside metals each face has its own zero, its vacuum level, so a change of binding energy between faces includes that of their potentials, and spectra wouldn't show it as it stands. Members can differ in their site and coverage, and their own records have the known errors."], "members": [{"member": "H2S", "note": "2p3/2 of surface Si bonded to 3 Ge, and to S of the species; its sort is unchecked against measurements", "r²SCAN": 0.46, "HSE06": 0.47, "PBEsol": 0.43}, {"member": "HCl", "note": "2p3/2 of surface Si bonded to 3 Ge, and to Cl of the species", "r²SCAN": 0.78, "HSE06": 0.79, "PBEsol": 0.72}], "agreement": {"margin": 0.1, "all methods": {"on_each_member's_sign": {"agree": 2, "disagree": 0}, "on_each_pair's_order": {"agree": 1, "disagree": 0}}, "HSE06 against r²SCAN": {"on_each_member's_sign": {"agree": 2, "disagree": 0}, "on_each_pair's_order": {"agree": 1, "disagree": 0}, "mean_difference": 0.01, "mean_absolute_difference_as_percent_of_the_mean_size": 1.6, "mean_absolute_difference_in_changes_between_members_as_percent_of_their_mean_size": 0.0}, "PBEsol against r²SCAN": {"on_each_member's_sign": {"agree": 2, "disagree": 0}, "on_each_pair's_order": {"agree": 1, "disagree": 0}, "mean_difference": -0.045, "mean_absolute_difference_as_percent_of_the_mean_size": 7.3, "mean_absolute_difference_in_changes_between_members_as_percent_of_their_mean_size": 9.4}}}]}